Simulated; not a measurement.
{"material": "amorphous SiO₂/largely crystalline HfO₂ with an oxide layer of 50% Ra and 50% Zr, at 10.9×10¹⁴ cations/cm²", "family": "thinner and thicker dipole layers between amorphous silica and largely crystalline hafnia", "design": {"dopant": "Ra", "codopant": "Zr", "share": 50, "cations": 12}, "added_cations_1e14_per_cm2": {"Ra": 5.44, "Zr": 5.44}, "method": "Learned potentials made this structure. NEP89 quenched the two films, and PET-MAD relaxed them, and then, with every mass set to 25 u, melted the middle of the stack at 5000 K, held it at 3200 K for 4.5 ps, cooled it to 1400 K in 9 ps and then to 100 K, and relaxed it. r²SCAN at 500 eV (PAW, Γ point, dipole correction) then relaxed it for up to 12 steps, towards 0.12 eV/Å. Atoms tagged 0 stayed where the potentials put them, and those tagged 2 moved as one body. The undoped stacks' and crystalline oxides' values were calculated beforehand in the DFT code, with the same PAW files. A threshold shift is the vacuum step of a blank, which is the same stack with a layer of HfO₂, less this stack's. The blank's layer has as many cations as this one. What HSE06 adds to the blank is taken from a blank with eight. No cell was tested for whether bonds still join the silica to the hafnia.", "check_against_measurements": "At this dose the method failed its check. With La, Al and Y, mean shifts from the blank were 0.37 V off, where predicting no shift gives 0.29, though the three came out in the measured order. From the stack with no layer, which wasn't the check's zero, they were 0.20 V off. The measured values were interpolated or scaled from other doses, and the other elements and quantities are unchecked at this one. No measured shift was compared for Ra. No measured shift was compared for Zr.", "limits": "There is no silicon channel, gate metal or fixed charge, and the layer was put at the interface by hand. The potentials have no explicit long-range electrostatics. PET-MAD's energies favour large dipoles more than r²SCAN's do, so it probably exaggerates differences between layers. The slab's free faces can set its gap. The melt's height is fixed by an assumed volume for each oxide, which the added thickness mostly repeats.", "note": "This is one small glass. Its step scatters from glass to glass by 0.6 to 1.2 V, depending on the layer, so only the mean of many is a prediction. A state's shares are as the DFT code divides it among the atoms, and another division would give other shares.", "zero_of_the_shifts": "The blank only adds HfO₂ to HfO₂, which should shift nothing, yet its vacuum step lies 0.41 ± 0.05 V from that of the stack with no layer, for an unknown cause. So the zero of these shifts is unsure by about that much, and those from the blank were mostly more negative than the measured ones.", "threshold_shift_of_all_cells_V": {"mean": -0.946, "standard_error": 0.072, "cells": 127, "mean_from_the_stack_with_no_layer": -0.534}, "r2SCAN": {"vacuum_step_hafnia_less_silica_eV": -0.793, "slab_gap_eV": 3.794, "highest_filled_state_shares": {"O": 0.93, "Si": 0.0, "Hf": 0.04, "Ra": 0.03, "Zr": 0.0}, "lowest_empty_state_shares": {"O": 0.52, "Si": 0.02, "Hf": 0.02, "Ra": 0.41, "Zr": 0.04}, "threshold_shift_V": -1.529, "largest_force_left_eV_per_angstrom": 0.104, "dopants": {"Ra": {"effective_coordination_number": 6.17, "oxygen_bond_angstrom": 2.835, "share_of_its_oxygens_on_Si": 0.2, "share_of_its_oxygens_on_Hf": 0.53}, "Zr": {"effective_coordination_number": 5.18, "oxygen_bond_angstrom": 2.083, "share_of_its_oxygens_on_Si": 0.33, "share_of_its_oxygens_on_Hf": 0.24}}, "Si_O_Si_bridges": 44, "oxygens_on_one_Si": 8, "O_O_bonds": 0}, "structure_from_the_learned_potentials": {"cell_angstrom": [10.5, 10.5, 31.0], "elements": "O O O O O Si Si O Si Si Si Si O O O O O O Si O O O Si O Si Si O Si Si O O O O O O Si O O O O Si O O O O Si Si Si O O O Si Si Si O O O O O O O Si O O O Si O O Si Si O O Hf Hf O Hf Hf O Hf O O O O O Hf O O O O Hf O O Hf Hf Hf Hf Hf O Hf O O Hf Hf O O O O O O O O Hf O O Hf O Hf O O O O O Hf O O Hf O O O O O Hf O O O O Hf O Hf O O O Hf O O Ra Zr O O Zr O O O Ra O O O O Ra Ra Zr O O Zr Ra O Ra O O O O Zr Zr O", "tags": "111000101010110100111100010011000101110011101011010100111101110001110000212121122211121111122121111122212111222222222221211111122122211121121222111111111111111111111111111111", "positions_angstrom": [[7.467, 0.733, 9.653], [1.368, 7.676, 9.796], [6.697, 5.256, 11.376], [3.056, 2.138, 5.177], [9.836, 2.84, 7.469], [6.588, 8.017, 8.426], [9.22, 7.228, 12.062], [6.633, 6.939, 7.222], [2.806, 8.222, 9.24], [5.746, 5.693, 6.734], [6.669, 3.943, 12.325], [9.728, 3.36, 5.915], [9.446, 0.508, 12.844], [3.805, 1.549, 13.506], [7.892, 8.933, 8.272], [3.133, 1.787, 10.997], [4.562, 0.267, 6.344], [6.863, 2.815, 7.409], [6.426, 6.831, 11.332], [0.719, 2.642, 11.562], [7.678, 7.687, 11.895], [6.28, 7.298, 9.814], [1.737, 2.535, 6.01], [1.404, 1.349, 7.086], [3.181, 6.99, 6.59], [0.635, 6.224, 9.929], [0.522, 5.616, 8.419], [4.098, 9.515, 7.211], [10.14, 10.023, 11.817], [4.453, 9.667, 12.882], [2.936, 9.624, 8.362], [5.341, 8.984, 8.1], [10.031, 4.957, 6.04], [1.229, 0.022, 11.623], [1.696, 6.51, 6.188], [1.541, 1.455, 10.877], [3.692, 8.46, 10.56], [2.688, 7.985, 13.08], [3.284, 7.019, 8.224], [5.412, 4.876, 8.095], [4.403, 1.946, 12.006], [0.817, 1.432, 9.464], [5.086, 3.406, 12.347], [1.871, 3.975, 6.779], [8.676, 2.386, 15.161], [6.883, 3.196, 5.815], [1.039, 4.07, 12.177], [2.667, 2.589, 14.209], [3.531, 8.483, 6.088], [2.403, 3.814, 13.106], [0.426, 2.668, 5.054], [3.975, 8.334, 12.14], [5.512, 3.273, 8.21], [0.095, 1.511, 8.042], [9.709, 6.519, 10.682], [0.154, 1.077, 16.776], [1.356, 5.19, 11.021], [9.457, 9.78, 10.362], [6.562, 4.777, 5.685], [5.636, 1.007, 11.549], [7.52, 2.787, 11.515], [8.558, 10.178, 9.073], [9.449, 0.382, 7.944], [4.343, 6.039, 6.009], [8.344, 2.953, 5.207], [6.681, 1.776, 10.555], [5.662, 2.712, 9.695], [5.099, 7.122, 12.243], [0.892, 5.282, 6.88], [4.426, 1.811, 5.968], [4.299, 2.592, 7.391], [5.72, 2.302, 5.12], [7.339, 1.786, 25.515], [0.345, 2.739, 21.813], [2.086, 0.642, 25.935], [0.485, 8.154, 21.816], [3.838, 1.792, 25.515], [5.559, 1.669, 21.794], [8.996, 0.2, 20.588], [2.083, 5.896, 25.943], [0.335, 3.045, 23.936], [9.086, 8.335, 25.884], [5.513, 9.415, 22.332], [1.143, 6.681, 15.439], [3.859, 2.821, 21.777], [5.59, 0.642, 25.938], [2.085, 9.47, 22.201], [5.746, 6.185, 18.529], [0.391, 4.008, 20.241], [7.244, 2.837, 21.783], [7.411, 1.532, 20.107], [0.333, 5.571, 24.128], [3.833, 7.046, 25.513], [2.139, 0.227, 20.532], [9.086, 9.703, 24.406], [5.423, 5.454, 20.3], [7.154, 8.242, 21.879], [5.548, 4.173, 22.249], [9.132, 5.266, 20.473], [8.065, 6.917, 20.706], [9.083, 5.894, 25.946], [0.335, 1.788, 25.516], [5.587, 9.707, 24.41], [2.096, 10.388, 18.456], [5.585, 5.898, 25.942], [2.107, 1.675, 22.011], [5.608, 6.908, 21.747], [2.083, 4.21, 22.243], [7.338, 0.32, 24.118], [5.585, 3.084, 25.89], [9.087, 3.08, 25.898], [2.085, 9.709, 24.406], [2.082, 8.337, 25.879], [0.335, 8.297, 23.926], [7.336, 7.043, 25.515], [0.335, 0.324, 24.12], [9.085, 4.453, 24.423], [7.345, 3.043, 23.937], [5.582, 8.338, 25.885], [3.717, 1.5, 20.052], [3.836, 8.298, 23.926], [0.364, 9.306, 20.147], [2.032, 5.488, 20.585], [3.789, 4.172, 20.208], [9.043, 1.674, 22.028], [5.571, 0.36, 20.036], [3.658, 6.728, 20.198], [7.34, 8.292, 23.928], [3.835, 5.57, 24.13], [7.172, 9.488, 20.314], [3.839, 0.324, 24.122], [5.586, 4.458, 24.42], [2.088, 3.083, 25.89], [0.314, 1.316, 20.2], [9.192, 5.4, 18.471], [3.918, 9.429, 20.27], [0.334, 7.045, 25.512], [9.101, 4.226, 22.257], [3.883, 8.066, 21.81], [9.084, 0.637, 25.936], [9.101, 9.251, 22.193], [7.338, 5.57, 24.129], [2.083, 4.456, 24.419], [3.838, 3.046, 23.933], [3.316, 3.274, 15.48], [7.72, 7.719, 18.09], [0.212, 9.938, 17.925], [1.854, 5.564, 18.398], [8.93, 10.45, 18.568], [9.096, 4.57, 14.691], [1.506, 1.482, 14.337], [5.61, 0.186, 18.08], [10.4, 4.312, 13.24], [3.429, 5.887, 14.584], [2.136, 6.956, 22.108], [9.31, 6.507, 13.491], [0.837, 9.506, 14.79], [7.208, 4.3, 13.784], [2.374, 2.606, 17.828], [3.617, 8.215, 17.946], [9.916, 0.812, 14.858], [0.208, 6.564, 20.638], [10.157, 8.516, 12.465], [2.668, 9.975, 14.052], [8.524, 2.726, 17.884], [3.714, 9.721, 15.604], [6.148, 0.323, 15.285], [10.461, 4.138, 16.242], [8.922, 6.27, 15.892], [7.258, 4.244, 20.252], [10.406, 8.068, 17.216], [10.048, 7.907, 14.971], [0.268, 5.857, 17.219], [8.77, 9.633, 15.348]]}, "structure_after_r2SCAN": {"cell_angstrom": [10.5, 10.5, 31.0], "elements": "O O O O O Si Si O Si Si Si Si O O O O O O Si O O O Si O Si Si O Si Si O O O O O O Si O O O O Si O O O O Si Si Si O O O Si Si Si O O O O O O O Si O O O Si O O Si Si O O Hf Hf O Hf Hf O Hf O O O O O Hf O O O O Hf O O Hf Hf Hf Hf Hf O Hf O O Hf Hf O O O O O O O O Hf O O Hf O Hf O O O O O Hf O O Hf O O O O O Hf O O O O Hf O Hf O O O Hf O O Ra Zr O O Zr O O O Ra O O O O Ra Ra Zr O O Zr Ra O Ra O O O O Zr Zr O", "tags": "111000101010110100111100010011000101110011101011010100111101110001110000212121122211121111122121111122212111222222222221211111122122211121121222111111111111111111111111111111", "positions_angstrom": [[7.462, 0.755, 9.673], [1.317, 7.694, 9.748], [6.569, 5.323, 11.36], [3.056, 2.138, 5.177], [9.836, 2.84, 7.469], [6.588, 8.017, 8.426], [9.189, 7.263, 12.034], [6.633, 6.939, 7.222], [2.768, 8.218, 9.223], [5.746, 5.693, 6.734], [6.568, 4.0, 12.293], [9.728, 3.36, 5.915], [9.398, 0.578, 12.77], [3.752, 1.64, 13.602], [7.892, 8.933, 8.272], [3.138, 1.751, 11.032], [4.562, 0.267, 6.344], [6.863, 2.815, 7.409], [6.364, 6.909, 11.362], [0.737, 2.676, 11.495], [7.644, 7.726, 11.915], [6.26, 7.347, 9.827], [1.737, 2.535, 6.01], [1.404, 1.349, 7.086], [3.181, 6.99, 6.59], [0.581, 6.248, 9.929], [0.522, 5.616, 8.419], [4.098, 9.515, 7.211], [10.104, 10.059, 11.796], [4.197, 9.83, 12.728], [2.936, 9.624, 8.362], [5.341, 8.984, 8.1], [10.031, 4.957, 6.04], [1.199, 0.036, 11.625], [1.696, 6.51, 6.188], [1.547, 1.458, 10.875], [3.652, 8.395, 10.532], [2.599, 7.991, 13.059], [3.284, 7.019, 8.224], [5.412, 4.876, 8.095], [4.376, 1.917, 12.085], [0.834, 1.413, 9.449], [5.013, 3.42, 12.313], [1.871, 3.975, 6.779], [8.474, 2.411, 15.094], [6.883, 3.196, 5.815], [0.959, 4.086, 12.194], [2.568, 2.663, 14.266], [3.531, 8.483, 6.088], [2.301, 3.882, 13.151], [0.426, 2.668, 5.054], [3.866, 8.39, 12.126], [5.512, 3.273, 8.21], [0.095, 1.511, 8.042], [9.636, 6.581, 10.621], [-0.162, 1.144, 16.781], [1.259, 5.236, 11.05], [9.455, 9.782, 10.333], [6.562, 4.777, 5.685], [5.654, 1.038, 11.61], [7.476, 2.879, 11.486], [8.539, 10.192, 9.074], [9.449, 0.382, 7.944], [4.343, 6.039, 6.009], [8.344, 2.953, 5.207], [6.664, 1.799, 10.584], [5.636, 2.686, 9.678], [5.082, 7.277, 12.304], [0.892, 5.282, 6.88], [4.426, 1.811, 5.968], [4.299, 2.592, 7.391], [5.72, 2.302, 5.12], [6.865, 1.779, 25.49], [-0.121, 2.754, 21.769], [1.612, 0.636, 25.91], [0.027, 8.191, 21.8], [3.364, 1.786, 25.49], [5.116, 1.69, 21.784], [8.53, 0.218, 20.558], [1.609, 5.889, 25.918], [-0.138, 3.039, 23.911], [8.612, 8.329, 25.859], [5.063, 9.427, 22.309], [0.947, 6.732, 15.514], [3.416, 2.841, 21.737], [5.117, 0.636, 25.913], [1.626, 9.501, 22.187], [5.259, 6.283, 18.517], [-0.093, 4.013, 20.189], [6.792, 2.861, 21.742], [6.969, 1.552, 20.081], [-0.14, 5.565, 24.103], [3.36, 7.039, 25.487], [1.72, 0.248, 20.495], [8.613, 9.697, 24.381], [4.967, 5.504, 20.266], [6.698, 8.246, 21.847], [5.088, 4.191, 22.227], [8.644, 5.293, 20.41], [7.558, 6.923, 20.644], [8.61, 5.887, 25.92], [-0.139, 1.782, 25.49], [5.113, 9.7, 24.384], [1.697, 10.442, 18.447], [5.112, 5.892, 25.917], [1.65, 1.703, 21.962], [5.15, 6.928, 21.743], [1.598, 4.221, 22.222], [6.864, 0.314, 24.092], [5.111, 3.078, 25.864], [8.613, 3.074, 25.873], [1.611, 9.703, 24.381], [1.609, 8.33, 25.853], [-0.139, 8.291, 23.9], [6.863, 7.036, 25.49], [-0.139, 0.318, 24.095], [8.612, 4.446, 24.398], [6.871, 3.037, 23.911], [5.108, 8.332, 25.859], [3.301, 1.534, 20.033], [3.363, 8.291, 23.901], [-0.059, 9.327, 20.124], [1.565, 5.525, 20.595], [3.334, 4.202, 20.187], [8.589, 1.673, 22.012], [5.131, 0.366, 20.023], [3.198, 6.747, 20.221], [6.867, 8.286, 23.903], [3.361, 5.564, 24.104], [6.734, 9.502, 20.301], [3.365, 0.317, 24.097], [5.112, 4.452, 24.395], [1.614, 3.077, 25.865], [-0.153, 1.338, 20.153], [8.77, 5.477, 18.422], [3.471, 9.459, 20.274], [-0.14, 7.038, 25.487], [8.624, 4.238, 22.217], [3.423, 8.086, 21.786], [8.611, 0.631, 25.911], [8.643, 9.26, 22.169], [6.864, 5.563, 24.103], [1.609, 4.45, 24.394], [3.364, 3.039, 23.908], [3.14, 3.363, 15.56], [7.302, 7.838, 18.017], [-0.17, 9.995, 17.916], [1.414, 5.645, 18.471], [8.514, 10.459, 18.528], [8.954, 4.597, 14.646], [1.41, 1.544, 14.373], [5.238, 0.103, 18.092], [10.241, 4.219, 13.191], [3.299, 5.983, 14.652], [1.67, 6.992, 22.105], [9.326, 6.501, 13.43], [0.697, 9.553, 14.774], [7.08, 4.387, 13.751], [1.938, 2.767, 17.877], [3.192, 8.204, 17.935], [9.743, 0.88, 14.824], [-0.289, 6.563, 20.714], [10.11, 8.556, 12.442], [2.528, 10.004, 14.039], [8.324, 2.718, 17.89], [3.62, 9.562, 15.508], [5.937, 0.381, 15.47], [10.213, 4.189, 16.267], [8.686, 6.337, 15.788], [6.79, 4.254, 20.204], [10.094, 8.117, 17.212], [9.911, 7.956, 14.962], [-0.113, 5.938, 17.238], [8.628, 9.706, 15.304]]}, "run_times": ["melt and quench of 2 cells with the learned potential PET-MAD, 64 runs (174 atoms): 2,303 to 6,166 s each on 4 vCPUs (AMD EPYC, Intel Xeon).", "r²SCAN relaxation, 127 runs (174 atoms): 258 to 2,136 s each on 16 vCPUs (AMD EPYC, Intel Xeon).", "HSE06 single point, 4 runs (174 atoms): 678 to 1,135 s each on 16 vCPUs (AMD EPYC)."]}